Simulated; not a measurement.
{"formula": "CeBe13", "space_group": "Fm-3c", "property": "optical response and colour of a metal", "method": {"name": "r²SCAN", "program": "dft", "known_error": "In our tests on 21 metals, its reflectance near 633 nm missed the measured one by 4 percentage points in the median, but by 19 to 28 in copper, TiN and AuAl₂, and in an earlier test by 38 in VN."}, "notes": ["The spectrum is that of independent particles, without local fields or spin–orbit coupling. The free electrons' damping isn't calculated, but taken as 0.1 eV. The transitions between bands are smeared by 0.1 eV, and their lifetimes, which would smooth peaks and dips, are left out.", "A reflectance is a flat surface's at normal incidence, and the colour is that of its mirror reflection in daylight. They and ε are means over polarisations. The film is free-standing and has that mean ε, and the sunlight is AM1.5G. The sphere is far smaller than the wavelength, and a value for a range is a mean over photon energy.", "The lowest plasmon is taken as the first energy at which ε₁ rises through zero with an ε₂ under 2, or under 5 if that zero is sharp. The strongest peak of energy loss can lie far higher. Over 8 eV ε₁ often grazes zero, so the plasmon can be many eV wide, and another zero could have counted. Its energy hasn't been tested against measurement.", "The remaining notes are on the crystal's structure and ground state.", "r²SCAN leaves the 4f electron of trivalent Ce at the Fermi level, which can make an insulator a metal. A partly filled 4f shell has several states in r²SCAN, and a calculation can end in one that is up to 0.1 eV per atom above the lowest.", "r²SCAN can give a metal moments that are too large, or that the real one lacks, and can choose the wrong order."], "caution": "Some of these results are doubtful; see the notes after them.", "structure": {"cell": {"a": 10.303}, "sites": [["Ce", "8a", 0.25, 0.25, 0.25], ["Be", "8b", 0, 0, 0], ["Be", "96i", 0, 0.1133, 0.1756]], "relaxed_in": "r²SCAN", "starting_structure": "a measured one from the Crystallography Open Database"}, "values": {"unscreened_plasma_energy_of_free_electrons_eV": 3.41, "lowest_plasmon_eV": 16.67, "interband_onset_eV": null, "reflectance_percent": {"450 nm": 50, "550 nm": 46, "633 nm": 48, "650 nm": 48}, "permittivity_at_633_nm": {"ε1": 2.8, "ε2": 16}, "interband_ε2": {"0.5 eV": 67, "0.75 eV": 26, "1 eV": 24, "1.25 eV": 18, "1.5 eV": 18, "2 eV": 16, "3 eV": 14, "5 eV": 12}, "colour_CIELAB": {"L*": 74, "a*": 1, "b*": -3, "C*": 3}, "sunlight_absorbed_by_an_opaque_piece_percent": 45, "daylight_through_a_10_nm_film_percent": 28, "absorption_of_a_small_sphere_in_water_um2_per_um3": {"400 to 700 nm": 14, "700 to 1350 nm": 7.2}, "mean_interband_ε2_from_800_to_2500_nm": 26}, "ground_state": {"method": "r²SCAN", "program": "dft", "energy_above_hull_meV_per_atom": 0, "magnetic_order": "ferromagnetic", "kind_of_order_is_decided_in_this_method": false}, "notes_on_the_results": {"notes": ["The mean ε₁ first rises through zero at 1.43 eV, but with an ε₂ of 18 that is too damped to count as a plasmon. The lowest zero that is sharp, or has little loss, is the plasmon at 16.67 eV.", "The mean ε₂ of the transitions between bands is already over 1 at 0.3 eV, the lowest energy that is looked at, so no onset is given. A clear window, in which it stays under 1 just above the plasmon, is looked for only where the plasmon lies under 5 eV.", "The absorption of a small sphere of it in water has no strong, clear peak between 0.5 and 5 eV, but rises to 46 μm² per μm³ by 5 eV. The sphere's plasmon needs ε₁ near −3.5 and a small ε₂.", "From 1.40 eV to 1.54 eV, ε₁ is negative for one polarisation and positive for another, and that is the widest of several such stretches. But to count as hyperbolic it has to be larger in size than ε₂ in both, and no such range is 0.05 eV wide. Within that stretch it comes nearest at 1.45 eV, where ε is −0.97 + 19i along c and 0.84 + 18i along a.", "These are the figures of the magnetic order that is given, and can change much with that order. The plasma energy and colour can be far off if the moments are false. Correlation, which makes the electrons of a narrow f band heavier, is left out, so the real plasma energies are probably lower. Its magnetic order, with its orbitals, has less symmetry than the structure, and so adds to any difference between polarisations. Domains, or warmth, would average that part out. r²SCAN misplaces the f levels of Ce, so the transitions from or to them are unreliable.", "The remaining notes are on the crystal's structure and ground state.", "The magnetic order is undecided, since the lowest states are too close to rank with confidence."]}, "run_times": {"this_property": ["r²SCAN single point with independent-particle optics (28 atoms, 7×7×7 k-mesh, 117 empty bands, spin-polarised): 15 min on 16 vCPUs (AMD EPYC)."]}}